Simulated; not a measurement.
{"formula": "PaO(PO4)", "space_group": "C2/c", "property": "relaxed structure and formation energy", "method": {"name": "r²SCAN", "program": "dft", "known_error": "On compounds of Pa to Cm in our tests, with or without rVV10, it missed over 50 measured formation enthalpies by 0.07 to 0.08 eV per atom and 147 volumes by 2.2% on average. Its competing phases and elements may have used any of our builds. Put on one zero, their energies agreed within 0.13 meV per atom in nine of ten, but about one magnetic run in fifty ended in another state."}, "notes": ["A learned potential took the relaxation's first steps, and DFT finished it. No distortion of lower symmetry was looked for, except any that an order of spins or orbitals brings, so the crystal may be unstable against one.", "The values with spin–orbit coupling rest on a further run, with no atom moved. All the others leave it out. With Pa to Cm we haven't tested the coupling's effect on the formation energy against measurement, and it can differ much between functionals and between programs.", "The hull is built from a list of measured and predicted phases of these elements, in the same method. Most of those were relaxed by a learned potential and then loosely by DFT, which in a few left the potential's cell as it was.", "In our tests the cohesive energies of Th to Cm missed by up to 1 eV per atom.", "A label such as O1 counts that element's sites, in the structure's order.", "Few compounds of Pa have been made, so a missing competing phase is likelier than usual.", "Protactinium has no stable isotope, so this crystal is radioactive.", "Where empty 5f levels set the gap, that in r²SCAN can be far narrower than a hybrid functional's, and we haven't tested it against measurement.", "With spin–orbit coupling a gap in r²SCAN is usually too narrow, so it needn't be nearer the real one than the gap without."], "caution": "Some of these results are doubtful; see the notes after them.", "values": {"formation_energy_eV_per_atom": -3.158, "energy_above_hull_meV_per_atom": 0, "cohesive_energy_eV_per_atom": 6.58, "band_gap_eV": 3.38, "gap_is_direct": true, "least_direct_gap_eV": 3.38, "density_g_per_cm3": 5.14, "volume_Å3_per_atom": 15.78, "magnetic_order": "none", "formation_energy_with_spin_orbit_eV_per_atom": -3.174, "band_gap_with_spin_orbit_eV": 3.12, "least_direct_gap_with_spin_orbit_eV": 3.12, "dimensions_of_bonding": 3, "is_polar": false, "nearest_neighbours_Å": {"P–O": 1.53, "Pa–O": 2.09}, "neighbours": {"Pa": "6 O (2 at 2.09 and 4 at 2.22 Å) [PaO₆ octahedron, angles 85 to 95°]", "P": "4 O (2 at 1.53 and 2 at 1.54 Å)", "O1": "2 Pa at 2.09 Å (150° apart)", "O2": "1 P at 1.54 Å and 1 Pa at 2.22 Å", "O3": "1 P at 1.53 Å and 1 Pa at 2.22 Å"}, "lowest_mixture_of_other_formulas": [{"formula": "PaP4O12", "space_group": "P-1", "share_of_atoms": 0.607, "formation_energy_eV_per_atom": -2.614, "structure_is_by_analogy": true}, {"formula": "Pa2O5", "space_group": "R-3m", "share_of_atoms": 0.375, "formation_energy_eV_per_atom": -3.848, "structure_is_from": "our own calculations"}, {"formula": "O2", "space_group": "C2/m", "share_of_atoms": 0.018, "formation_energy_eV_per_atom": -0.028, "structure_is_from": "the Materials Project"}], "energy_above_that_mixture_meV_per_atom": -128}, "structure": {"cell": {"a": 8.031, "b": 7.887, "c": 8.065, "beta": 120.11}, "sites": [["Pa", "4a", 0, 0, 0], ["P", "4e", 0, 0.3775, 0.25], ["O", "4e", 0, 0.9309, 0.25], ["O", "8f", 0.0013, 0.2642, 0.0946], ["O", "8f", 0.1806, 0.4886, 0.3413]], "relaxed_in": "r²SCAN", "before_relaxation": {"source": "a calculated one from the Alexandria database", "space_group": "C2/c", "cell": {"a": 7.962, "b": 8.25, "c": 8.116, "beta": 119.33}, "sites": [["Pa", "4a", 0, 0, 0], ["P", "4e", 0, 0.3624, 0.25], ["O", "4e", 0, 0.934, 0.25], ["O", "8f", 0.0162, 0.253, 0.1022], ["O", "8f", 0.1812, 0.4701, 0.3503]]}}, "notes_on_the_results": {"notes": ["Through its 6 O, Pa shares corners with 2 Pa (Pa–O–Pa 150°) and 4 P. Through its 4 O, P shares corners with 4 Pa.", "The formation energy is relative to tetragonal Pa, black P (measured enthalpies usually start from red P or else from white P, which lies higher) and O₂ molecules.", "Only estimates put some other structures of this formula higher, so one may still be lower. They rest partly on a stored DFT result in the DFT code's r²SCAN+rVV10, shifted by a fit to the scale of the DFT code's r²SCAN, and partly on a structure that a learned potential relaxed, and DFT didn't.", "No moments survive from a start with parallel spins.", "The band gap is direct, at a point near k = (0.66, 0.25, 0.01). The conduction bands are as low at the zone-boundary point k = (0.5, 0.5, 0), to within 0.01 eV. Here k is in the reciprocal axes of the conventional cell."]}, "run_times": {"relaxation_and_ground_state": ["The learned potential PET-MAD, first guess at the structure, which DFT may not use (14 atoms): 13 s on 4 vCPUs (Intel Xeon).", "r²SCAN single point, 3 runs (14 atoms): from 13 s (36 k-points) to 18 s (45 k-points, spin-polarised) on 4 vCPUs, summing to 46 s.", "r²SCAN relaxation (14 atoms, 45 k-points, 9 steps): 9 s on 16 vCPUs (AMD EPYC).", "r²SCAN single point with band energies, 2 runs (14 atoms, 45 k-points): 9 s (bands at 108 k-points) and 11 s (bands at 73 k-points) on 16 vCPUs (AMD EPYC).", "r²SCAN+SOC single point with band energies, 2 runs (14 atoms, 36 k-points): 7 s (bands at 13 k-points) and 13 s (with a search for the band edges over many further k-points) on 16 vCPUs (AMD EPYC).", "Together these used 17 vCPU-minutes."]}}